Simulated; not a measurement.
{"material": "amorphous SiO₂/largely crystalline HfO₂ with an oxide layer of 50% La and 50% Mo", "family": "dipole layers between amorphous silica and largely crystalline hafnia", "design": {"dopant": "La", "codopant": "Mo", "share": 50}, "added_cations_1e14_per_cm2": {"La": 3.63, "Mo": 3.63}, "method": "Learned potentials made this structure. NEP89 quenched the two films, and PET-MAD relaxed them, and then, with every mass set to 25 u, melted the middle of the stack at 5000 K, held it at 3200 K for 4.5 ps, cooled it to 1400 K in 9 ps and then to 100 K, and relaxed it. r²SCAN at 500 eV (PAW, Γ point, dipole correction) then relaxed it for up to 12 steps, towards 0.12 eV/Å. Atoms tagged 0 stayed where the potentials put them, and those tagged 2 moved as one body. The undoped stacks' and crystalline oxides' values were calculated beforehand in the DFT code, with the same PAW files. A threshold shift is the vacuum step of a blank, which is the same stack with a layer of HfO₂, less this stack's.", "check_against_measurements": "This method missed its check: for six elements, differences between mean shifts were 0.32 V off, where 0.25 was allowed and predicting no change gives 0.44. That supports a large change's direction, and not its size. The other quantities are unchecked. No measured shift was compared for Mo.", "limits": "There is no silicon channel, gate metal or fixed charge, and the layer was put at the interface by hand. The potentials have no explicit long-range electrostatics. PET-MAD's energies favour large dipoles more than r²SCAN's do, so it probably exaggerates differences between layers. The slab's free faces can set its gap. The melt's height is fixed by an assumed volume for each oxide, which the added thickness mostly repeats.", "note": "This is one small glass. Its step scatters from glass to glass by 0.6 to 1.2 V, depending on the layer, so only the mean of many is a prediction. A state's shares are as the DFT code divides it among the atoms, and another division would give other shares.", "zero_of_the_shifts": "The blank only adds HfO₂ to HfO₂, which should shift nothing, yet its vacuum step lies 0.26 ± 0.05 V from that of the stack with no layer, for an unknown cause. So the zero of these shifts is unsure by about that much, and those from the blank were mostly more negative than the measured ones.", "threshold_shift_of_all_cells_V": {"mean": -0.446, "standard_error": 0.066, "cells": 127, "mean_from_the_stack_with_no_layer": -0.179}, "r2SCAN": {"vacuum_step_hafnia_less_silica_eV": -0.631, "slab_gap_eV": 2.838, "highest_filled_state_shares": {"O": 0.96, "Si": 0.0, "Hf": 0.04, "Mo": 0.0, "La": 0.0}, "lowest_empty_state_shares": {"O": 0.37, "Si": 0.0, "Hf": 0.03, "Mo": 0.58, "La": 0.02}, "threshold_shift_V": -0.345, "largest_force_left_eV_per_angstrom": 0.233, "dopants": {"La": {"effective_coordination_number": 4.9, "oxygen_bond_angstrom": 2.369, "share_of_its_oxygens_on_Si": 0.24, "share_of_its_oxygens_on_Hf": 0.57}, "Mo": {"effective_coordination_number": 4.07, "oxygen_bond_angstrom": 1.791, "share_of_its_oxygens_on_Si": 0.0, "share_of_its_oxygens_on_Hf": 0.67}}, "Si_O_Si_bridges": 46, "oxygens_on_one_Si": 4, "O_O_bonds": 0}, "structure_from_the_learned_potentials": {"cell_angstrom": [10.5, 10.5, 30.0], "elements": "O O O O O O Si O Si Si Si O O O O O Si Si Si O O O O O O Si Si Si O O O Si O O O O Si O O O O Si O O O O Si Si O O Si Si O O Si O O O O O Si Si Si Si O O O Si O O O Si O O Hf O O Hf O Hf O O O Hf O Hf O O O O Hf O Hf Hf Hf Hf O O O O O O Hf O O O Hf O Hf O O O O Hf O O Hf Hf O O O Hf O O Hf O Hf O O O Hf Hf O O O Hf Hf O O O O Hf O O O Mo O Mo La O O O O O O O Mo La O La O O O Mo O O O O La O", "tags": "10111001101101000101001001100010000101111001000010001111001111100101010121112212222122111221211121121122211112112222121221122112211122122111222111111111111111111111111111", "positions_angstrom": [[7.814, 2.525, 9.821], [5.072, 6.774, 6.337], [6.035, 5.778, 9.562], [8.265, 4.406, 11.679], [0.414, 8.289, 11.779], [7.881, 7.636, 6.0], [1.552, 8.604, 6.342], [6.645, 8.318, 10.694], [4.4, 5.65, 9.511], [4.148, 9.952, 6.175], [7.29, 9.788, 10.926], [3.898, 7.119, 10.012], [2.979, 3.093, 6.244], [4.09, 4.107, 13.371], [3.766, 5.393, 8.067], [9.77, 1.144, 8.432], [4.413, 2.364, 6.476], [4.373, 10.352, 11.576], [8.202, 1.289, 8.835], [3.934, 4.532, 10.594], [1.189, 4.68, 7.826], [5.832, 3.13, 6.168], [1.72, 2.682, 12.434], [2.469, 7.542, 7.207], [9.342, 5.638, 5.279], [0.992, 6.884, 11.33], [1.972, 1.198, 12.944], [9.357, 4.074, 5.725], [6.7, 7.83, 8.191], [0.802, 9.751, 7.206], [1.072, 6.66, 9.724], [0.252, 5.694, 8.687], [4.373, 0.968, 5.627], [9.897, 6.681, 7.686], [2.63, 5.498, 5.744], [8.412, 6.651, 10.198], [3.447, 0.871, 8.629], [7.99, 1.904, 12.362], [0.433, 9.948, 9.846], [5.97, 3.47, 11.659], [10.419, 5.791, 11.886], [7.42, 2.819, 6.448], [1.883, 1.278, 8.446], [5.029, 6.195, 12.201], [0.444, 3.66, 5.637], [4.423, 2.023, 8.064], [1.805, 4.212, 6.369], [0.62, 0.262, 8.445], [6.035, 0.007, 11.776], [3.784, 10.035, 7.767], [9.432, 7.019, 6.146], [6.34, 7.835, 6.614], [0.774, 0.249, 12.33], [9.874, 4.685, 9.584], [6.957, 7.122, 9.63], [2.417, 6.643, 12.103], [8.34, 2.939, 5.039], [7.462, 1.465, 7.381], [0.314, 8.827, 14.99], [3.889, 0.404, 10.131], [4.804, 4.531, 12.011], [9.191, 5.38, 10.867], [3.906, 7.236, 11.633], [3.541, 6.37, 6.792], [8.438, 3.956, 7.123], [7.545, 10.46, 9.482], [2.795, 9.296, 5.469], [7.5, 3.016, 11.353], [5.598, 9.187, 6.05], [8.783, 9.793, 11.627], [0.24, 7.899, 5.603], [10.432, 9.766, 11.383], [7.706, 3.091, 22.942], [10.43, 9.882, 17.567], [2.436, 6.572, 20.79], [8.887, 3.144, 19.159], [7.705, 10.092, 22.943], [3.867, 1.337, 23.44], [9.337, 1.084, 14.991], [1.202, 6.586, 24.535], [7.749, 1.339, 24.9], [10.234, 6.588, 23.141], [10.233, 3.088, 23.143], [7.644, 3.212, 20.894], [2.496, 4.837, 24.911], [1.202, 3.086, 24.535], [8.969, 4.782, 21.256], [1.048, 7.872, 20.194], [6.376, 8.383, 21.123], [7.749, 4.838, 24.898], [6.456, 3.086, 24.529], [3.606, 8.27, 21.271], [9.119, 4.837, 23.427], [10.016, 8.351, 18.942], [4.985, 4.924, 19.481], [10.112, 1.202, 18.648], [0.056, 1.336, 24.956], [8.409, 6.156, 16.116], [8.016, 8.851, 18.6], [5.31, 1.336, 24.961], [8.383, 1.352, 21.282], [3.526, 0.702, 12.645], [1.202, 10.086, 24.536], [0.055, 4.838, 24.957], [2.456, 6.59, 22.954], [6.178, 2.877, 19.576], [2.542, 3.079, 20.76], [0.986, 1.604, 17.205], [4.916, 8.504, 19.634], [10.232, 10.086, 23.144], [1.25, 4.866, 20.435], [6.092, 6.695, 19.274], [4.98, 10.086, 23.148], [6.456, 6.585, 24.529], [2.497, 1.34, 24.912], [5.309, 8.335, 24.96], [6.959, 2.558, 17.793], [9.119, 1.337, 23.428], [3.47, 1.427, 21.343], [2.454, 3.091, 22.952], [7.707, 6.59, 22.942], [7.491, 6.692, 20.769], [3.464, 9.975, 19.05], [2.497, 8.339, 24.909], [3.869, 8.336, 23.438], [9.032, 6.49, 19.273], [10.056, 4.82, 19.45], [5.309, 4.836, 24.96], [7.748, 8.338, 24.897], [1.073, 1.928, 19.937], [7.79, 9.938, 20.756], [0.398, 0.315, 15.676], [0.055, 8.335, 24.957], [4.98, 3.086, 23.148], [10.488, 4.651, 17.46], [6.456, 10.085, 24.53], [9.12, 8.336, 23.427], [5.6, 4.211, 17.422], [8.9, 8.253, 21.249], [3.642, 6.536, 19.235], [4.981, 6.586, 23.146], [3.867, 4.836, 23.439], [2.454, 10.092, 22.953], [3.726, 4.829, 21.263], [5.452, 8.768, 17.545], [1.441, 7.897, 16.028], [0.609, 7.308, 17.523], [4.927, 4.267, 15.619], [1.936, 10.136, 20.731], [2.639, 9.103, 16.38], [5.795, 1.098, 17.041], [1.861, 1.099, 14.567], [7.39, 9.702, 15.893], [3.319, 3.504, 15.87], [3.549, 3.327, 19.064], [6.171, 10.263, 19.528], [6.847, 9.833, 17.534], [3.363, 1.372, 17.682], [10.062, 4.495, 14.541], [7.28, 1.196, 14.282], [8.224, 3.287, 16.403], [6.419, 4.912, 20.985], [4.041, 8.798, 11.956], [9.293, 4.712, 16.089], [2.025, 6.507, 15.15], [9.931, 10.185, 19.991], [6.175, 3.254, 14.854], [4.906, 5.918, 15.274], [1.858, 4.36, 13.859], [8.145, 0.924, 18.067]]}, "structure_after_r2SCAN": {"cell_angstrom": [10.5, 10.5, 30.0], "elements": "O O O O O O Si O Si Si Si O O O O O Si Si Si O O O O O O Si Si Si O O O Si O O O O Si O O O O Si O O O O Si Si O O Si Si O O Si O O O O O Si Si Si Si O O O Si O O O Si O O Hf O O Hf O Hf O O O Hf O Hf O O O O Hf O Hf Hf Hf Hf O O O O O O Hf O O O Hf O Hf O O O O Hf O O Hf Hf O O O Hf O O Hf O Hf O O O Hf Hf O O O Hf Hf O O O O Hf O O O Mo O Mo La O O O O O O O Mo La O La O O O Mo O O O O La O", "tags": "10111001101101000101001001100010000101111001000010001111001111100101010121112212222122111221211121121122211112112222121221122112211122122111222111111111111111111111111111", "positions_angstrom": [[7.813, 2.534, 9.815], [5.072, 6.774, 6.337], [6.004, 5.788, 9.574], [8.303, 4.35, 11.693], [0.334, 8.305, 11.766], [7.881, 7.636, 6.0], [1.552, 8.604, 6.342], [6.601, 8.331, 10.687], [4.374, 5.654, 9.523], [4.148, 9.952, 6.175], [7.223, 9.817, 10.918], [3.871, 7.127, 10.007], [2.979, 3.093, 6.244], [4.032, 4.08, 13.379], [3.766, 5.393, 8.067], [9.77, 1.144, 8.432], [4.413, 2.364, 6.476], [4.275, 10.372, 11.606], [8.202, 1.289, 8.835], [3.881, 4.547, 10.609], [1.189, 4.68, 7.826], [5.832, 3.13, 6.168], [1.654, 2.635, 12.614], [2.469, 7.542, 7.207], [9.342, 5.638, 5.279], [0.942, 6.933, 11.299], [1.851, 1.131, 13.077], [9.357, 4.074, 5.725], [6.7, 7.83, 8.191], [0.802, 9.751, 7.206], [1.059, 6.678, 9.707], [0.252, 5.694, 8.687], [4.373, 0.968, 5.627], [9.897, 6.681, 7.686], [2.63, 5.498, 5.744], [8.371, 6.633, 10.214], [3.447, 0.871, 8.629], [7.814, 1.852, 12.362], [0.406, 9.916, 9.816], [5.952, 3.546, 11.65], [10.401, 5.804, 11.869], [7.42, 2.819, 6.448], [1.883, 1.278, 8.446], [4.959, 6.21, 12.215], [0.444, 3.66, 5.637], [4.423, 2.023, 8.064], [1.805, 4.212, 6.369], [0.62, 0.262, 8.445], [5.943, 0.005, 11.768], [3.784, 10.035, 7.767], [9.432, 7.019, 6.146], [6.34, 7.835, 6.614], [0.709, 0.269, 12.265], [9.873, 4.691, 9.583], [6.927, 7.13, 9.641], [2.359, 6.687, 12.076], [8.34, 2.939, 5.039], [7.462, 1.465, 7.381], [-0.402, 8.61, 14.903], [3.828, 0.433, 10.152], [4.75, 4.548, 12.034], [9.161, 5.364, 10.862], [3.861, 7.258, 11.627], [3.541, 6.37, 6.792], [8.438, 3.956, 7.123], [7.481, 10.485, 9.47], [2.795, 9.296, 5.469], [7.462, 3.002, 11.355], [5.598, 9.187, 6.05], [8.728, 9.801, 11.568], [0.24, 7.899, 5.603], [10.365, 9.782, 11.35], [6.754, 3.021, 22.872], [9.562, 9.812, 17.442], [1.534, 6.502, 20.721], [8.057, 3.12, 19.092], [6.754, 10.022, 22.872], [2.916, 1.267, 23.369], [8.911, 0.774, 14.749], [0.25, 6.516, 24.464], [6.798, 1.269, 24.829], [9.282, 6.518, 23.07], [9.282, 3.018, 23.072], [6.751, 3.125, 20.772], [1.545, 4.767, 24.84], [0.251, 3.016, 24.465], [8.038, 4.729, 21.192], [0.127, 7.773, 20.084], [5.467, 8.303, 21.066], [6.798, 4.768, 24.827], [5.505, 3.016, 24.459], [2.678, 8.194, 21.215], [8.168, 4.767, 23.356], [9.104, 8.293, 18.837], [4.115, 4.845, 19.429], [9.248, 1.141, 18.484], [-0.896, 1.266, 24.885], [8.138, 5.575, 15.753], [7.102, 8.822, 18.57], [4.358, 1.266, 24.89], [7.483, 1.281, 21.211], [3.431, 0.676, 12.718], [0.251, 10.016, 24.465], [-0.896, 4.768, 24.886], [1.504, 6.52, 22.883], [5.381, 2.855, 19.352], [1.631, 3.017, 20.681], [0.237, 1.506, 17.102], [4.021, 8.414, 19.593], [9.28, 10.016, 23.073], [0.332, 4.79, 20.486], [5.207, 6.631, 19.214], [4.029, 10.016, 23.077], [5.505, 6.515, 24.458], [1.545, 1.27, 24.841], [4.358, 8.265, 24.89], [6.181, 2.568, 17.53], [8.168, 1.267, 23.357], [2.546, 1.362, 21.267], [1.503, 3.021, 22.882], [6.755, 6.52, 22.872], [6.594, 6.618, 20.697], [2.534, 9.854, 19.044], [1.546, 8.269, 24.838], [2.917, 8.266, 23.367], [8.129, 6.422, 19.168], [9.181, 4.785, 19.438], [4.358, 4.766, 24.89], [6.797, 8.268, 24.826], [0.202, 1.841, 19.813], [6.874, 9.88, 20.668], [-0.056, 0.13, 15.63], [-0.896, 8.265, 24.887], [4.029, 3.016, 23.077], [10.004, 4.455, 17.594], [5.505, 10.015, 24.459], [8.168, 8.266, 23.356], [4.872, 4.348, 17.4], [7.989, 8.192, 21.17], [2.748, 6.469, 19.175], [4.029, 6.516, 23.075], [2.916, 4.766, 23.368], [1.503, 10.022, 22.882], [2.818, 4.762, 21.197], [4.554, 8.74, 17.493], [0.674, 7.788, 16.044], [-0.274, 7.187, 17.445], [4.422, 4.377, 15.572], [0.961, 10.061, 20.683], [1.672, 9.181, 16.456], [4.926, 1.04, 17.076], [1.596, 0.824, 14.645], [6.545, 9.739, 15.862], [2.736, 3.871, 15.679], [2.693, 3.27, 19.009], [5.236, 10.213, 19.502], [5.937, 9.828, 17.492], [2.605, 1.207, 17.755], [10.1, 3.886, 14.647], [6.872, 1.154, 14.254], [7.979, 2.818, 16.406], [5.513, 4.821, 20.923], [3.963, 8.813, 11.951], [9.092, 4.202, 16.049], [1.484, 6.481, 15.212], [9.046, 10.139, 19.856], [5.685, 3.014, 15.374], [4.631, 5.999, 15.15], [1.606, 4.562, 13.627], [7.236, 0.89, 18.051]]}, "run_times": ["melt and quench of 2 cells with the learned potential PET-MAD, 64 runs (170 atoms): 2,538 to 6,444 s each on 4 vCPUs (AMD EPYC, Intel Xeon).", "r²SCAN relaxation, 128 runs (170 atoms): 143 to 1,009 s each on 16 vCPUs (AMD EPYC, Intel Xeon).", "HSE06 single point, 4 runs (170 atoms): 505 to 1,265 s each on 16 vCPUs (AMD EPYC, Intel Xeon)."]}